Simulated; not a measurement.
{"formula": "SrCaSn6", "space_group": "P-6m2", "property": "Mössbauer parameters", "of": {"nucleus": "119Sn"}, "method": {"name": "r²SCAN", "program": "dft", "known_error": "In our tests its isomer shifts missed 27 measured ones by 0.12 mm/s on average, and its splittings were typically a quarter off, and too large for tin(II)."}, "notes": ["The parameters are for atoms at rest. Velocities are for the γ ray of 23.87 keV. The splitting has the sign of eQVzz, for the excited level's tabulated quadrupole moment Q of −132 mb (Stone, IAEA, INDC(NDS)-0833, 2021). A site's number counts its element's sites in the structure's order.", "The isomer shift is against CaSnO₃ or SnO₂, from the density at the nucleus by a straight line that is fitted to the measured shifts of 27 sites. How well it ranks similar crystals hasn't been tested.", "Spin–orbit coupling is left out, which can move the gradients at and beside Sn. In our tests it moved some heavy elements' by next to nothing, and Bi's in Bi₂Se₃ by over half.", "Where the asymmetry is near 1, the signs and Vzz's axis say little.", "The remaining notes are on the crystal's structure and ground state.", "r²SCAN puts grey tin, the reference for Sn, about 0.1 eV per atom too far below white tin, the metal (against the real difference in Mehl et al., arXiv:2010.07168). So a metal's formation energy can be about 0.1 eV too high for each Sn atom, as our fit to measured intermetallics also finds, with a wide scatter. That changes its energy above the hull only where elemental Sn is a competing phase."], "structure": {"cell": {"a": 6.892, "c": 5.549}, "sites": [["Sr", "1a", 0, 0, 0], ["Ca", "1d", "1/3", "2/3", 0.5], ["Sn", "3j", 0.5143, 0.4857, 0], ["Sn", "3k", 0.8159, 0.1841, 0.5]], "relaxed_in": "r²SCAN", "starting_structure": "a calculated one from the Alexandria database"}, "values": {"sites": {"Sn1": {"isomer_shift_mm_per_s": 2.57, "quadrupole_splitting_mm_per_s": 0.59, "Vzz_1e21_V_per_m2": -6.92, "asymmetry": 0.42, "Vzz_axis": "at right angles to c (towards a neighbouring Sr)"}, "Sn2": {"isomer_shift_mm_per_s": 2.54, "quadrupole_splitting_mm_per_s": -0.51, "Vzz_1e21_V_per_m2": 5.46, "asymmetry": 0.9, "Vzz_axis": "along c"}}, "mean_isomer_shift_mm_per_s": 2.56}, "ground_state": {"method": "r²SCAN", "program": "dft", "energy_above_hull_meV_per_atom": 91, "magnetic_order": "none"}, "notes_on_the_results": {"notes": ["By Löwdin's projections, Sn1's valence shell holds 1.55 s and 2.53 p electrons, of which the p orbital along the axis of Vzz holds 0.90 electrons, and the two across it 0.82 each on average; Sn2's valence shell holds 1.55 s and 2.54 p electrons, of which the p orbital along the axis of Vzz holds 0.79 electrons, and the two across it 0.87 each on average. These counts move charge from anions to cations, so they compare only between sites with like neighbours, and to about 0.03 electron. In our tests an imbalance of under 0.2 electron followed the gradient poorly. In a few test crystals an s electron was worth about +3.6 mm/s of shift, and a p electron −0.4.", "The remaining notes are on the crystal's structure and ground state.", "Another structure of this formula, one built by analogy with a form of SrCaPb₆, in space group P4/mmm, lies 21 meV per atom below the crystal."]}, "run_times": {"this_property": ["r²SCAN single point with electric field gradients (8 atoms, 2,160 k-points): 23 s on 16 vCPUs (Intel Xeon).", "r²SCAN single point with electric field gradients (8 atoms, 972 k-points): 48 s on 4 vCPUs (Intel Xeon).", "r²SCAN single point (8 atoms, 441 k-points): 35 s on 4 vCPUs (Intel Xeon).", "Together these used 12 vCPU-minutes."]}}